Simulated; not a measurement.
{"formula": "Sr3Pd2Sn2", "space_group": "Pbcm", "property": "electric field gradients and quadrupole couplings", "method": {"name": "r²SCAN", "program": "our DFT code", "known_error": "In our tests on 74 crystals, 83 quadrupole couplings of various elements lay typically 10% from the measured ones, and within 25% four times in five, though small ones can be far off."}, "notes": ["The gradients are for atoms at rest. Vzz is the tensor's principal value of largest size. A coupling is the size of eQVzz/h, for the isotope's tabulated quadrupole moment Q (Stone, IAEA, INDC(NDS)-0833, 2021). A site's number counts its element's sites in the structure's order.", "Spin–orbit coupling is left out, which can move the gradients at and beside Sn. In our tests it moved some heavy elements' by next to nothing, and Bi's in Bi₂Se₃ by over half.", "The gradient at Pd is what is left of large parts that cancel. In our repeats of gradients over 0.3 × 10²¹ V/m² that passed our other checks, our DFT code's and VASP's sizes differed by over a quarter at 3 of 36 sites of Pd and 12 of 55 of Pt."], "caution": "Some of these results are doubtful; see the notes after them.", "values": {"sites": {"Sr1": {"Vzz_1e21_V_per_m2": -3.97, "asymmetry": 0.9, "isotope": "87Sr", "quadrupole_coupling_size_MHz": 29.3, "highest_NQR_line_MHz": 4.54}, "Sr2": {"Vzz_1e21_V_per_m2": -5.86, "asymmetry": 0.97, "isotope": "87Sr", "quadrupole_coupling_size_MHz": 43.2, "highest_NQR_line_MHz": 6.62}, "Pd": {"Vzz_1e21_V_per_m2": 13.9, "asymmetry": 0.36, "Vzz_axis": "at 89° to its shortest bond (to Sn)", "isotope": "105Pd", "quadrupole_coupling_size_MHz": 221, "highest_NQR_line_MHz": 64.8}, "Sn1": {"Vzz_1e21_V_per_m2": 5.98, "asymmetry": 0.46}, "Sn2": {"Vzz_1e21_V_per_m2": -6.06, "asymmetry": 0.61}}}, "structure": {"cell": {"a": 6.136, "b": 8.913, "c": 14.346}, "sites": [["Sr", "4d", 0.1529, 0.2489, 0.25], ["Sr", "8e", 0.3534, 0.6062, 0.5995], ["Pd", "8e", 0.1162, 0.5307, 0.0868], ["Sn", "4c", 0.1328, 0.25, 0], ["Sn", "4d", 0.3341, 0.5975, 0.25]], "relaxed_in": "r²SCAN", "starting_structure": "a calculated one from the Alexandria database"}, "ground_state": {"method": "r²SCAN", "program": "our DFT code", "energy_above_hull_meV_per_atom": 0, "magnetic_order": "none"}, "notes_on_the_results": {"notes": ["By Löwdin's projections, Pd's d orbitals hold 9.39 electrons, and dxy + dx²−y² − (dxz + dyz)/2 − dz² is −0.12, with z along the axis of Vzz. These counts move charge from anions to cations, so they compare only between sites with like neighbours, and to about 0.03 electron. A positive imbalance makes Vzz more positive, but uneven p orbitals, which aren't counted, often outweigh it.", "At Sr1, Sr2, Sn1 and Sn2, a coarser mesh of k-points may change the gradient by up to a quarter, or by 0.04 × 10²¹ V/m² where it is small.", "Where the asymmetry is near 1, Vzz's sign and axis say little."]}, "run_times": {"this_property": ["Our DFT code, r²SCAN single point with electric field gradients, 2 runs (28 atoms): 30 s (105 k-points) and 40 s (126 k-points) on 16 vCPUs (Intel Xeon).", "Our DFT code, r²SCAN single point (28 atoms, 120 k-points): 57 s on 16 vCPUs (Intel Xeon).", "Together these used 34 vCPU-minutes."]}}